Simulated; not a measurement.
{"material": "amorphous Dy₀.₈Ta₀.₂O₁.₇ on GaN", "family": "amorphous insulators on GaN and silicon carbide", "design": {"channel": "GaN", "host": "Dy", "guest": "Ta", "share": 0.2, "nitrogen": 0}, "what": "one periodic stack of amorphous Dy₀.₈Ta₀.₂O₁.₇ and GaN(0001), with two interfaces", "formula": "Dy32Ga120Ta8H18N120O77", "method": "Quenched from the melt with the learned potential PET-MAD, and partly relaxed in r²SCAN (our DFT code) with the channel's inner planes held. The barriers use this stack's line-up, HSE06 edges for the channel, and dielectric-dependent PBE0 edges for the vibrating glass. The channel is two mirrored halves, whose backs are capped with hydrogen and face each other across a gap.", "check_against_measurements": {"summary": "Barriers for holes were compared with 18 photoemission values from three groups, mostly of simple oxides on GaN. A change of insulator within one group's values was 0.63 eV off, against 1.03 eV for predicting no change, but among the metal oxides alone it was hardly better than predicting no change. Barriers for electrons failed the same check (1.6 eV off, no better than no change), and oxynitrides, the interface's own dipole and the other properties are unchecked.", "properties": {"barrier for holes": {"bar": "missed, with an error in a change of 0.63 eV, where 0.5 was allowed and predicting no change gives 1.03", "least_change_taken_as_resolved": "0.65 eV"}}, "failed": {"barrier for electrons": "an error in a change of 1.63 eV, against a bar of 0.50 and 1.60 for predicting no change"}}, "known_limit": "Against 12 measured cases on GaN and SiC, ten of this method's conduction edges were within about 0.8 eV, as often high as low. MgO's was about 3 eV too low, and that of an oxide of Al and Ti 1.5 eV too high. So a change in the barrier for electrons between insulators was no better than predicting none. Where our DFT code holds a lanthanide's 4f shell in the core, it uses pslibrary's PAW files with an added f projector. That projector was set by agreement with VASP, so a repeat in VASP isn't wholly independent.", "caveats": ["The learned potential treated Dy as Y. DFT has Dy with its 4f shell in the core, so the edges leave out any 4f levels.", "By our own rule, a cell is partly crystallised if its cations' strongest Bragg peak is over half a perfect crystal's. Glassy ones have 0.15 to 0.4 of it, and some lie between.", "The hybrid's gaps of these glasses can miss those of real films by about 2 eV either way. Silica's is 9.9 eV against a measured 8.9 (Afanas'ev and Stesmans, 2000), and MgO's barriers on GaN are 2.3 eV for holes and 0.1 for electrons, against a measured 1.2 and 2.8 (Supardan and colleagues, 2019)."], "quench_ps": 13.8, "partly_crystallised": false, "strongest_bragg_peak_of_the_cations": 0.23, "barriers_ev": {"electrons": 2.646, "holes": -0.043}, "r2scan_gap_at_one_k_point_ev": 1.485, "largest_force_left_ev_angstrom": 0.106, "structure_from_learned_potential": {"lattice_angstrom": [[9.567, 5.524, 0.0], [-9.567, 5.524, 0.0], [0.0, 0.0, 47.407]], "sites_fractional": [["Ga", 0.9981, 0.4974, 0.5908], ["Ga", 0.1685, 0.8366, 0.5843], ["Ga", 0.002, 0.0069, 0.5843], ["Ga", 0.1651, 0.3385, 0.5958], ["Ga", 0.3346, 0.672, 0.5966], ["Ga", 0.3282, 0.1649, 0.5972], ["Ga", 0.5041, 0.5088, 0.5961], ["Ga", 0.6709, 0.8382, 0.5942], ["Ga", 0.5048, 0.0026, 0.5932], ["Ga", 0.666, 0.3347, 0.5849], ["Ga", 0.846, 0.6755, 0.591], ["Ga", 0.8383, 0.174, 0.5895], ["N", 0.1662, 0.668, 0.5786], ["N", 0.3371, 0.0052, 0.5792], ["N", 0.1708, 0.1741, 0.5794], ["N", 0.3348, 0.5035, 0.5811], ["N", 0.5026, 0.8349, 0.5796], ["N", 0.4958, 0.334, 0.5813], ["N", 0.6736, 0.6713, 0.5797], ["N", 0.8338, 0.0032, 0.5773], ["N", 0.6677, 0.1691, 0.5769], ["N", 0.8332, 0.5028, 0.5773], ["N", 0.0061, 0.8428, 0.5753], ["N", 0.0056, 0.3374, 0.5768], ["Ga", 0.1678, 0.665, 0.5367], ["Ga", 0.3364, 0.0033, 0.537], ["Ga", 0.1697, 0.1706, 0.5372], ["Ga", 0.3334, 0.5008, 0.5391], ["Ga", 0.4998, 0.8325, 0.5383], ["Ga", 0.4972, 0.3342, 0.5378], ["Ga", 0.6664, 0.6671, 0.5382], ["Ga", 0.831, 0.9993, 0.536], ["Ga", 0.6665, 0.1654, 0.5359], ["Ga", 0.8347, 0.5013, 0.5359], ["Ga", 0.9994, 0.8333, 0.5344], ["Ga", 0.0019, 0.3337, 0.5366], ["N", 0.0, 0.5, 0.5236], ["N", 0.1667, 0.8333, 0.5236], ["N", 0.0, 0.0, 0.5236], ["N", 0.1667, 0.3333, 0.5236], ["N", 0.3333, 0.6667, 0.5236], ["N", 0.3333, 0.1667, 0.5236], ["N", 0.5, 0.5, 0.5236], ["N", 0.6667, 0.8333, 0.5236], ["N", 0.5, 0.0, 0.5236], ["N", 0.6667, 0.3333, 0.5236], ["N", 0.8333, 0.6667, 0.5236], ["N", 0.8333, 0.1667, 0.5236], ["Ga", 0.0, 0.5, 0.4823], ["Ga", 0.1667, 0.8333, 0.4823], ["Ga", 0.0, 0.0, 0.4823], ["Ga", 0.1667, 0.3333, 0.4823], ["Ga", 0.3333, 0.6667, 0.4823], ["Ga", 0.3333, 0.1667, 0.4823], ["Ga", 0.5, 0.5, 0.4823], ["Ga", 0.6667, 0.8333, 0.4823], ["Ga", 0.5, 0.0, 0.4823], ["Ga", 0.6667, 0.3333, 0.4823], ["Ga", 0.8333, 0.6667, 0.4823], ["Ga", 0.8333, 0.1667, 0.4823], ["N", 0.1667, 0.6667, 0.4688], ["N", 0.3333, 1.0, 0.4688], ["N", 0.1667, 0.1667, 0.4688], ["N", 0.3333, 0.5, 0.4688], ["N", 0.5, 0.8333, 0.4688], ["N", 0.5, 0.3333, 0.4688], ["N", 0.6667, 0.6667, 0.4688], ["N", 0.8333, 1.0, 0.4688], ["N", 0.6667, 0.1667, 0.4688], ["N", 0.8333, 0.5, 0.4688], ["N", 0.0, 0.8333, 0.4688], ["N", 1.0, 0.3333, 0.4688], ["Ga", 0.1667, 0.6667, 0.4275], ["Ga", 0.3333, 1.0, 0.4275], ["Ga", 0.1667, 0.1667, 0.4275], ["Ga", 0.3333, 0.5, 0.4275], ["Ga", 0.5, 0.8333, 0.4275], ["Ga", 0.5, 0.3333, 0.4275], ["Ga", 0.6667, 0.6667, 0.4275], ["Ga", 0.8333, 1.0, 0.4275], ["Ga", 0.6667, 0.1667, 0.4275], ["Ga", 0.8333, 0.5, 0.4275], ["Ga", 0.0, 0.8333, 0.4275], ["Ga", 1.0, 0.3333, 0.4275], ["N", 0.0, 0.5, 0.414], ["N", 0.1667, 0.8333, 0.414], ["N", 0.0, 0.0, 0.414], ["N", 0.1667, 0.3333, 0.414], ["N", 0.3333, 0.6667, 0.414], ["N", 0.3333, 0.1667, 0.414], ["N", 0.5, 0.5, 0.414], ["N", 0.6667, 0.8333, 0.414], ["N", 0.5, 0.0, 0.414], ["N", 0.6667, 0.3333, 0.414], ["N", 0.8333, 0.6667, 0.414], ["N", 0.8333, 0.1667, 0.414], ["Ga", 0.0, 0.5, 0.3727], ["Ga", 0.1667, 0.8333, 0.3727], ["Ga", 0.0, 0.0, 0.3727], ["Ga", 0.1667, 0.3333, 0.3727], ["Ga", 0.3333, 0.6667, 0.3727], ["Ga", 0.3333, 0.1667, 0.3727], ["Ga", 0.5, 0.5, 0.3727], ["Ga", 0.6667, 0.8333, 0.3727], ["Ga", 0.5, 0.0, 0.3727], ["Ga", 0.6667, 0.3333, 0.3727], ["Ga", 0.8333, 0.6667, 0.3727], ["Ga", 0.8333, 0.1667, 0.3727], ["N", 0.1667, 0.6667, 0.3592], ["N", 0.3333, 1.0, 0.3592], ["N", 0.1667, 0.1667, 0.3592], ["N", 0.3333, 0.5, 0.3592], ["N", 0.5, 0.8333, 0.3592], ["N", 0.5, 0.3333, 0.3592], ["N", 0.6667, 0.6667, 0.3592], ["N", 0.8333, 1.0, 0.3592], ["N", 0.6667, 0.1667, 0.3592], ["N", 0.8333, 0.5, 0.3592], ["N", 0.0, 0.8333, 0.3592], ["N", 1.0, 0.3333, 0.3592], ["H", 0.3333, 1.0, 0.3377], ["H", 0.1667, 0.1667, 0.3377], ["H", 0.3333, 0.5, 0.3377], ["H", 0.5, 0.8333, 0.3377], ["H", 0.6667, 0.6667, 0.3377], ["H", 0.6667, 0.1667, 0.3377], ["H", 0.8333, 0.5, 0.3377], ["H", 0.0, 0.8333, 0.3377], ["H", 1.0, 0.3333, 0.3377], ["Ga", 0.0019, 0.4958, 0.0], ["Ga", 0.1591, 0.8231, 0.9996], ["Ga", 0.0017, 0.998, 0.9984], ["Ga", 0.1653, 0.3289, 0.9978], ["Ga", 0.3296, 0.6663, 0.0042], ["Ga", 0.3326, 0.1581, 0.9985], ["Ga", 0.5003, 0.4996, 0.0081], ["Ga", 0.6642, 0.8327, 0.0027], ["Ga", 0.4976, 0.9923, 0.9984], ["Ga", 0.6725, 0.3372, 0.9969], ["Ga", 0.8315, 0.6681, 0.0011], ["Ga", 0.8337, 0.1638, 0.996], ["N", 0.1619, 0.6615, 0.0154], ["N", 0.3319, 0.9928, 0.0125], ["N", 0.1691, 0.1651, 0.0124], ["N", 0.3304, 0.496, 0.0136], ["N", 0.4986, 0.8325, 0.0153], ["N", 0.5013, 0.3308, 0.0119], ["N", 0.6646, 0.6663, 0.0156], ["N", 0.8348, 0.0002, 0.0125], ["N", 0.6655, 0.1651, 0.0107], ["N", 0.8342, 0.4997, 0.013], ["N", 0.9976, 0.8333, 0.0142], ["N", 0.9992, 0.3264, 0.0125], ["Ga", 0.1647, 0.6663, 0.0556], ["Ga", 0.3332, 0.9983, 0.054], ["Ga", 0.1667, 0.1662, 0.0539], ["Ga", 0.3307, 0.4987, 0.0558], ["Ga", 0.5003, 0.8346, 0.0558], ["Ga", 0.5005, 0.3303, 0.055], ["Ga", 0.6685, 0.6684, 0.0566], ["Ga", 0.8352, 0.0018, 0.0541], ["Ga", 0.6672, 0.1662, 0.0532], ["Ga", 0.8336, 0.4997, 0.0543], ["Ga", 0.0003, 0.8343, 0.0548], ["Ga", 0.9994, 0.3318, 0.054], ["N", 0.0, 0.5, 0.0683], ["N", 0.1667, 0.8333, 0.0683], ["N", 0.0, 0.0, 0.0683], ["N", 0.1667, 0.3333, 0.0683], ["N", 0.3333, 0.6667, 0.0683], ["N", 0.3333, 0.1667, 0.0683], ["N", 0.5, 0.5, 0.0683], ["N", 0.6667, 0.8333, 0.0683], ["N", 0.5, 0.0, 0.0683], ["N", 0.6667, 0.3333, 0.0683], ["N", 0.8333, 0.6667, 0.0683], ["N", 0.8333, 0.1667, 0.0683], ["Ga", 0.0, 0.5, 0.1096], ["Ga", 0.1667, 0.8333, 0.1096], ["Ga", 0.0, 0.0, 0.1096], ["Ga", 0.1667, 0.3333, 0.1096], ["Ga", 0.3333, 0.6667, 0.1096], ["Ga", 0.3333, 0.1667, 0.1096], ["Ga", 0.5, 0.5, 0.1096], ["Ga", 0.6667, 0.8333, 0.1096], ["Ga", 0.5, 0.0, 0.1096], ["Ga", 0.6667, 0.3333, 0.1096], ["Ga", 0.8333, 0.6667, 0.1096], ["Ga", 0.8333, 0.1667, 0.1096], ["N", 0.1667, 0.6667, 0.1231], ["N", 0.3333, 1.0, 0.1231], ["N", 0.1667, 0.1667, 0.1231], ["N", 0.3333, 0.5, 0.1231], ["N", 0.5, 0.8333, 0.1231], ["N", 0.5, 0.3333, 0.1231], ["N", 0.6667, 0.6667, 0.1231], ["N", 0.8333, 1.0, 0.1231], ["N", 0.6667, 0.1667, 0.1231], ["N", 0.8333, 0.5, 0.1231], ["N", 0.0, 0.8333, 0.1231], ["N", 1.0, 0.3333, 0.1231], ["Ga", 0.1667, 0.6667, 0.1644], ["Ga", 0.3333, 1.0, 0.1644], ["Ga", 0.1667, 0.1667, 0.1644], ["Ga", 0.3333, 0.5, 0.1644], ["Ga", 0.5, 0.8333, 0.1644], ["Ga", 0.5, 0.3333, 0.1644], ["Ga", 0.6667, 0.6667, 0.1644], ["Ga", 0.8333, 1.0, 0.1644], ["Ga", 0.6667, 0.1667, 0.1644], ["Ga", 0.8333, 0.5, 0.1644], ["Ga", 0.0, 0.8333, 0.1644], ["Ga", 1.0, 0.3333, 0.1644], ["N", 0.0, 0.5, 0.1779], ["N", 0.1667, 0.8333, 0.1779], ["N", 0.0, 0.0, 0.1779], ["N", 0.1667, 0.3333, 0.1779], ["N", 0.3333, 0.6667, 0.1779], ["N", 0.3333, 0.1667, 0.1779], ["N", 0.5, 0.5, 0.1779], ["N", 0.6667, 0.8333, 0.1779], ["N", 0.5, 0.0, 0.1779], ["N", 0.6667, 0.3333, 0.1779], ["N", 0.8333, 0.6667, 0.1779], ["N", 0.8333, 0.1667, 0.1779], ["Ga", 0.0, 0.5, 0.2191], ["Ga", 0.1667, 0.8333, 0.2191], ["Ga", 0.0, 0.0, 0.2191], ["Ga", 0.1667, 0.3333, 0.2191], ["Ga", 0.3333, 0.6667, 0.2191], ["Ga", 0.3333, 0.1667, 0.2191], ["Ga", 0.5, 0.5, 0.2191], ["Ga", 0.6667, 0.8333, 0.2191], ["Ga", 0.5, 0.0, 0.2191], ["Ga", 0.6667, 0.3333, 0.2191], ["Ga", 0.8333, 0.6667, 0.2191], ["Ga", 0.8333, 0.1667, 0.2191], ["N", 0.1667, 0.6667, 0.2326], ["N", 0.3333, 1.0, 0.2326], ["N", 0.1667, 0.1667, 0.2326], ["N", 0.3333, 0.5, 0.2326], ["N", 0.5, 0.8333, 0.2326], ["N", 0.5, 0.3333, 0.2326], ["N", 0.6667, 0.6667, 0.2326], ["N", 0.8333, 1.0, 0.2326], ["N", 0.6667, 0.1667, 0.2326], ["N", 0.8333, 0.5, 0.2326], ["N", 0.0, 0.8333, 0.2326], ["N", 1.0, 0.3333, 0.2326], ["H", 0.3333, 1.0, 0.2542], ["H", 0.1667, 0.1667, 0.2542], ["H", 0.3333, 0.5, 0.2542], ["H", 0.5, 0.8333, 0.2542], ["H", 0.6667, 0.6667, 0.2542], ["H", 0.6667, 0.1667, 0.2542], ["H", 0.8333, 0.5, 0.2542], ["H", 0.0, 0.8333, 0.2542], ["H", 1.0, 0.3333, 0.2542], ["Dy", 0.6535, 0.1641, 0.9362], ["O", 0.3802, 0.6911, 0.7091], ["O", 0.2219, 0.3042, 0.7958], ["O", 0.7073, 0.8642, 0.6319], ["Dy", 0.9432, 0.1029, 0.7265], ["Dy", 0.7759, 0.4327, 0.7049], ["O", 0.349, 0.5759, 0.8741], ["O", 0.9585, 0.8097, 0.8526], ["Ta", 0.9233, 0.6153, 0.7576], ["O", 0.3198, 0.6855, 0.634], ["O", 0.8287, 0.1551, 0.9564], ["O", 0.2757, 0.4086, 0.6902], ["O", 0.5804, 0.4406, 0.7177], ["O", 0.1932, 0.8486, 0.6812], ["Dy", 0.9476, 0.3949, 0.8646], ["O", 0.6175, 0.78, 0.9101], ["O", 0.7988, 0.2883, 0.6742], ["O", 0.5653, 0.6887, 0.7727], ["O", 0.0794, 0.3975, 0.8325], ["Dy", 0.6158, 0.3881, 0.8716], ["O", 0.3432, 0.1518, 0.9597], ["O", 0.0076, 0.4868, 0.9617], ["O", 0.8302, 0.6391, 0.7962], ["O", 0.6129, 0.0813, 0.8131], ["O", 0.9781, 0.5254, 0.7899], ["O", 0.4232, 0.5869, 0.8183], ["O", 0.7209, 0.9598, 0.7362], ["Dy", 0.6945, 0.034, 0.6572], ["O", 0.546, 0.0186, 0.6875], ["Dy", 0.4999, 0.8998, 0.7254], ["Dy", 0.8117, 0.8379, 0.9362], ["O", 0.4922, 0.878, 0.7738], ["O", 0.5062, 0.2273, 0.7819], ["O", 0.1939, 0.892, 0.888], ["Ta", 0.003, 0.7185, 0.8818], ["O", 0.9529, 0.781, 0.9163], ["O", 0.6218, 0.7181, 0.6861], ["Dy", 0.1732, 0.5312, 0.9305], ["O", 0.0948, 0.1266, 0.8385], ["O", 0.8213, 0.1575, 0.8585], ["O", 0.1987, 0.9883, 0.8124], ["O", 0.8355, 0.5317, 0.8883], ["O", 0.8338, 0.2188, 0.7801], ["Ta", 0.9713, 0.3299, 0.6561], ["Dy", 0.397, 0.0045, 0.7909], ["Dy", 0.1916, 0.2024, 0.6732], ["O", 0.3962, 0.3025, 0.857], ["O", 0.8443, 0.6032, 0.6773], ["Dy", 0.7346, 0.6898, 0.653], ["O", 0.6891, 0.3487, 0.9577], ["O", 0.5265, 0.0316, 0.6306], ["O", 0.0042, 0.5728, 0.7259], ["O", 0.9208, 0.7204, 0.6262], ["O", 0.251, 0.5721, 0.7668], ["O", 0.7277, 0.3311, 0.8416], ["Dy", 0.8813, 0.9932, 0.8565], ["O", 0.4018, 0.5702, 0.9298], ["Dy", 0.1764, 0.509, 0.7195], ["Dy", 0.379, 0.0288, 0.6648], ["Dy", 0.1695, 0.9589, 0.9333], ["O", 0.6233, 0.6032, 0.8606], ["Ta", 0.6237, 0.0981, 0.8536], ["O", 0.5295, 0.5407, 0.6342], ["O", 0.379, 0.7993, 0.9115], ["O", 0.3241, 0.6822, 0.9659], ["O", 0.0757, 0.6277, 0.9094], ["O", 0.3074, 0.7708, 0.8143], ["O", 0.568, 0.9154, 0.8637], ["O", 0.1231, 0.7965, 0.9624], ["O", 0.6398, 0.8155, 0.9643], ["Dy", 0.0519, 0.3718, 0.7849], ["Dy", 0.0555, 0.7374, 0.8132], ["O", 0.0588, 0.0274, 0.7046], ["Dy", 0.7286, 0.9953, 0.784], ["Dy", 0.4355, 0.2371, 0.7384], ["Dy", 0.043, 0.6624, 0.6583], ["O", 0.0429, 0.3526, 0.9024], ["O", 0.9618, 0.0491, 0.7782], ["Dy", 0.1603, 0.9249, 0.7238], ["O", 0.0807, 0.4965, 0.6773], ["O", 0.416, 0.0315, 0.8509], ["Dy", 0.7259, 0.3233, 0.794], ["O", 0.8908, 0.9973, 0.9024], ["O", 0.7503, 0.8817, 0.8203], ["Ta", 0.4758, 0.7799, 0.941], ["O", 0.843, 0.1869, 0.6272], ["O", 0.1345, 0.3213, 0.6341], ["O", 0.2203, 0.1101, 0.7585], ["O", 0.8501, 0.712, 0.7365], ["Dy", 0.6363, 0.6555, 0.7288], ["O", 0.9608, 0.1774, 0.6786], ["O", 0.762, 0.4265, 0.752], ["Dy", 0.6649, 0.6679, 0.8135], ["Dy", 0.3569, 0.3275, 0.9358], ["Ta", 0.5137, 0.6069, 0.8914], ["Dy", 0.0089, 0.1768, 0.9279], ["Dy", 0.4006, 0.6014, 0.6672], ["O", 0.0867, 0.6515, 0.8538], ["Dy", 0.2492, 0.0818, 0.8604], ["O", 0.183, 0.3369, 0.9586], ["O", 0.062, 0.3128, 0.7405], ["O", 0.6215, 0.1961, 0.8918], ["Ta", 0.3944, 0.6899, 0.7898], ["O", 0.5353, 0.4594, 0.9082], ["O", 0.2083, 0.1637, 0.91], ["Dy", 0.3343, 0.8024, 0.8647], ["O", 0.2934, 0.1349, 0.6347], ["O", 0.3845, 0.0056, 0.7415], ["O", 0.508, 0.9675, 0.9584], ["O", 0.0045, 0.0007, 0.9589], ["Dy", 0.2657, 0.3899, 0.8402], ["O", 0.9796, 0.4774, 0.6283], ["O", 0.797, 0.6648, 0.9636], ["Dy", 0.894, 0.57, 0.9396], ["O", 0.0977, 0.7914, 0.7667], ["O", 0.3389, 0.1474, 0.6965], ["Ta", 0.1377, 0.1101, 0.7931]]}, "structure_after_r2scan": {"lattice_angstrom": [[9.567, 5.524, 0.0], [-9.567, 5.524, 0.0], [0.0, 0.0, 47.407]], "sites_fractional": [["Ga", 0.9987, 0.4984, 0.5917], ["Ga", 0.1672, 0.8359, 0.586], ["Ga", 0.0016, 0.0061, 0.5855], ["Ga", 0.1644, 0.3378, 0.5961], ["Ga", 0.3352, 0.6722, 0.5962], ["Ga", 0.3276, 0.1641, 0.5975], ["Ga", 0.5018, 0.5083, 0.596], ["Ga", 0.6711, 0.8395, 0.5938], ["Ga", 0.5048, 0.0028, 0.5937], ["Ga", 0.6667, 0.335, 0.586], ["Ga", 0.8464, 0.6759, 0.5917], ["Ga", 0.8384, 0.1748, 0.5904], ["N", 0.1658, 0.6682, 0.5786], ["N", 0.3363, 0.0042, 0.5796], ["N", 0.1703, 0.1735, 0.5796], ["N", 0.3336, 0.503, 0.5807], ["N", 0.503, 0.836, 0.5793], ["N", 0.4962, 0.334, 0.5814], ["N", 0.6734, 0.6714, 0.5798], ["N", 0.8351, 0.0052, 0.5774], ["N", 0.668, 0.1695, 0.5772], ["N", 0.8335, 0.5034, 0.5777], ["N", 0.0057, 0.8427, 0.5755], ["N", 0.0051, 0.3381, 0.5773], ["Ga", 0.1676, 0.6653, 0.5372], ["Ga", 0.3358, 0.0026, 0.5376], ["Ga", 0.1693, 0.1704, 0.5377], ["Ga", 0.333, 0.5005, 0.5392], ["Ga", 0.4999, 0.8329, 0.5384], ["Ga", 0.4973, 0.334, 0.5382], ["Ga", 0.6667, 0.6671, 0.5384], ["Ga", 0.8316, 0.9999, 0.5364], ["Ga", 0.6666, 0.1656, 0.5364], ["Ga", 0.8346, 0.5013, 0.5365], ["Ga", 0.9998, 0.8336, 0.5349], ["Ga", 0.0018, 0.334, 0.5371], ["N", 0.0, 0.5, 0.5236], ["N", 0.1667, 0.8333, 0.5236], ["N", 0.0, 0.0, 0.5236], ["N", 0.1667, 0.3333, 0.5236], ["N", 0.3333, 0.6667, 0.5236], ["N", 0.3333, 0.1667, 0.5236], ["N", 0.5, 0.5, 0.5236], ["N", 0.6667, 0.8333, 0.5236], ["N", 0.5, 0.0, 0.5236], ["N", 0.6667, 0.3333, 0.5236], ["N", 0.8333, 0.6667, 0.5236], ["N", 0.8333, 0.1667, 0.5236], ["Ga", 0.0, 0.5, 0.4823], ["Ga", 0.1667, 0.8333, 0.4823], ["Ga", 0.0, 0.0, 0.4823], ["Ga", 0.1667, 0.3333, 0.4823], ["Ga", 0.3333, 0.6667, 0.4823], ["Ga", 0.3333, 0.1667, 0.4823], ["Ga", 0.5, 0.5, 0.4823], ["Ga", 0.6667, 0.8333, 0.4823], ["Ga", 0.5, 0.0, 0.4823], ["Ga", 0.6667, 0.3333, 0.4823], ["Ga", 0.8333, 0.6667, 0.4823], ["Ga", 0.8333, 0.1667, 0.4823], ["N", 0.1667, 0.6667, 0.4688], ["N", 0.3333, 1.0, 0.4688], ["N", 0.1667, 0.1667, 0.4688], ["N", 0.3333, 0.5, 0.4688], ["N", 0.5, 0.8333, 0.4688], ["N", 0.5, 0.3333, 0.4688], ["N", 0.6667, 0.6667, 0.4688], ["N", 0.8333, 1.0, 0.4688], ["N", 0.6667, 0.1667, 0.4688], ["N", 0.8333, 0.5, 0.4688], ["N", 0.0, 0.8333, 0.4688], ["N", 1.0, 0.3333, 0.4688], ["Ga", 0.1667, 0.6667, 0.4275], ["Ga", 0.3333, 1.0, 0.4275], ["Ga", 0.1667, 0.1667, 0.4275], ["Ga", 0.3333, 0.5, 0.4275], ["Ga", 0.5, 0.8333, 0.4275], ["Ga", 0.5, 0.3333, 0.4275], ["Ga", 0.6667, 0.6667, 0.4275], ["Ga", 0.8333, 1.0, 0.4275], ["Ga", 0.6667, 0.1667, 0.4275], ["Ga", 0.8333, 0.5, 0.4275], ["Ga", 0.0, 0.8333, 0.4275], ["Ga", 1.0, 0.3333, 0.4275], ["N", 0.0, 0.5, 0.414], ["N", 0.1667, 0.8333, 0.414], ["N", 0.0, 0.0, 0.414], ["N", 0.1667, 0.3333, 0.414], ["N", 0.3333, 0.6667, 0.414], ["N", 0.3333, 0.1667, 0.414], ["N", 0.5, 0.5, 0.414], ["N", 0.6667, 0.8333, 0.414], ["N", 0.5, 0.0, 0.414], ["N", 0.6667, 0.3333, 0.414], ["N", 0.8333, 0.6667, 0.414], ["N", 0.8333, 0.1667, 0.414], ["Ga", 0.0, 0.5, 0.3727], ["Ga", 0.1667, 0.8333, 0.3727], ["Ga", 0.0, 0.0, 0.3727], ["Ga", 0.1667, 0.3333, 0.3727], ["Ga", 0.3333, 0.6667, 0.3727], ["Ga", 0.3333, 0.1667, 0.3727], ["Ga", 0.5, 0.5, 0.3727], ["Ga", 0.6667, 0.8333, 0.3727], ["Ga", 0.5, 0.0, 0.3727], ["Ga", 0.6667, 0.3333, 0.3727], ["Ga", 0.8333, 0.6667, 0.3727], ["Ga", 0.8333, 0.1667, 0.3727], ["N", 0.1667, 0.6667, 0.3592], ["N", 0.3333, 1.0, 0.3592], ["N", 0.1667, 0.1667, 0.3592], ["N", 0.3333, 0.5, 0.3592], ["N", 0.5, 0.8333, 0.3592], ["N", 0.5, 0.3333, 0.3592], ["N", 0.6667, 0.6667, 0.3592], ["N", 0.8333, 1.0, 0.3592], ["N", 0.6667, 0.1667, 0.3592], ["N", 0.8333, 0.5, 0.3592], ["N", 0.0, 0.8333, 0.3592], ["N", 1.0, 0.3333, 0.3592], ["H", 0.3333, 1.0, 0.3377], ["H", 0.1667, 0.1667, 0.3377], ["H", 0.3333, 0.5, 0.3377], ["H", 0.5, 0.8333, 0.3377], ["H", 0.6667, 0.6667, 0.3377], ["H", 0.6667, 0.1667, 0.3377], ["H", 0.8333, 0.5, 0.3377], ["H", 0.0, 0.8333, 0.3377], ["H", 1.0, 0.3333, 0.3377], ["Ga", 0.0011, 0.4955, 0.9994], ["Ga", 0.1592, 0.8226, 0.9992], ["Ga", 0.9999, 0.9957, 0.9979], ["Ga", 0.1639, 0.3273, 0.9975], ["Ga", 0.3286, 0.6648, 0.0038], ["Ga", 0.3309, 0.1559, 0.9981], ["Ga", 0.5007, 0.4994, 0.0076], ["Ga", 0.6629, 0.831, 0.0022], ["Ga", 0.4965, 0.9904, 0.998], ["Ga", 0.6713, 0.335, 0.9968], ["Ga", 0.8312, 0.6662, 0.0005], ["Ga", 0.8325, 0.1621, 0.9959], ["N", 0.1613, 0.6605, 0.0152], ["N", 0.3319, 0.9921, 0.0125], ["N", 0.1676, 0.1633, 0.0122], ["N", 0.3299, 0.4945, 0.0135], ["N", 0.4976, 0.8311, 0.0152], ["N", 0.5002, 0.3294, 0.0118], ["N", 0.6651, 0.6659, 0.0155], ["N", 0.8337, 0.9986, 0.0124], ["N", 0.6646, 0.1632, 0.0108], ["N", 0.8333, 0.4979, 0.013], ["N", 0.997, 0.8319, 0.014], ["N", 0.9983, 0.3259, 0.0123], ["Ga", 0.1645, 0.6662, 0.0553], ["Ga", 0.3332, 0.9981, 0.0538], ["Ga", 0.1664, 0.1659, 0.0536], ["Ga", 0.3306, 0.4985, 0.0555], ["Ga", 0.5001, 0.8345, 0.0555], ["Ga", 0.5003, 0.3301, 0.0546], ["Ga", 0.6686, 0.6685, 0.0562], ["Ga", 0.835, 0.0015, 0.0538], ["Ga", 0.6669, 0.1659, 0.053], ["Ga", 0.8336, 0.4996, 0.054], ["Ga", 0.0, 0.834, 0.0544], ["Ga", 0.9993, 0.3318, 0.0536], ["N", 0.0, 0.5, 0.0683], ["N", 0.1667, 0.8333, 0.0683], ["N", 0.0, 0.0, 0.0683], ["N", 0.1667, 0.3333, 0.0683], ["N", 0.3333, 0.6667, 0.0683], ["N", 0.3333, 0.1667, 0.0683], ["N", 0.5, 0.5, 0.0683], ["N", 0.6667, 0.8333, 0.0683], ["N", 0.5, 0.0, 0.0683], ["N", 0.6667, 0.3333, 0.0683], ["N", 0.8333, 0.6667, 0.0683], ["N", 0.8333, 0.1667, 0.0683], ["Ga", 0.0, 0.5, 0.1096], ["Ga", 0.1667, 0.8333, 0.1096], ["Ga", 0.0, 0.0, 0.1096], ["Ga", 0.1667, 0.3333, 0.1096], ["Ga", 0.3333, 0.6667, 0.1096], ["Ga", 0.3333, 0.1667, 0.1096], ["Ga", 0.5, 0.5, 0.1096], ["Ga", 0.6667, 0.8333, 0.1096], ["Ga", 0.5, 0.0, 0.1096], ["Ga", 0.6667, 0.3333, 0.1096], ["Ga", 0.8333, 0.6667, 0.1096], ["Ga", 0.8333, 0.1667, 0.1096], ["N", 0.1667, 0.6667, 0.1231], ["N", 0.3333, 1.0, 0.1231], ["N", 0.1667, 0.1667, 0.1231], ["N", 0.3333, 0.5, 0.1231], ["N", 0.5, 0.8333, 0.1231], ["N", 0.5, 0.3333, 0.1231], ["N", 0.6667, 0.6667, 0.1231], ["N", 0.8333, 1.0, 0.1231], ["N", 0.6667, 0.1667, 0.1231], ["N", 0.8333, 0.5, 0.1231], ["N", 0.0, 0.8333, 0.1231], ["N", 1.0, 0.3333, 0.1231], ["Ga", 0.1667, 0.6667, 0.1644], ["Ga", 0.3333, 1.0, 0.1644], ["Ga", 0.1667, 0.1667, 0.1644], ["Ga", 0.3333, 0.5, 0.1644], ["Ga", 0.5, 0.8333, 0.1644], ["Ga", 0.5, 0.3333, 0.1644], ["Ga", 0.6667, 0.6667, 0.1644], ["Ga", 0.8333, 1.0, 0.1644], ["Ga", 0.6667, 0.1667, 0.1644], ["Ga", 0.8333, 0.5, 0.1644], ["Ga", 0.0, 0.8333, 0.1644], ["Ga", 1.0, 0.3333, 0.1644], ["N", 0.0, 0.5, 0.1779], ["N", 0.1667, 0.8333, 0.1779], ["N", 0.0, 0.0, 0.1779], ["N", 0.1667, 0.3333, 0.1779], ["N", 0.3333, 0.6667, 0.1779], ["N", 0.3333, 0.1667, 0.1779], ["N", 0.5, 0.5, 0.1779], ["N", 0.6667, 0.8333, 0.1779], ["N", 0.5, 0.0, 0.1779], ["N", 0.6667, 0.3333, 0.1779], ["N", 0.8333, 0.6667, 0.1779], ["N", 0.8333, 0.1667, 0.1779], ["Ga", 0.0, 0.5, 0.2191], ["Ga", 0.1667, 0.8333, 0.2191], ["Ga", 0.0, 0.0, 0.2191], ["Ga", 0.1667, 0.3333, 0.2191], ["Ga", 0.3333, 0.6667, 0.2191], ["Ga", 0.3333, 0.1667, 0.2191], ["Ga", 0.5, 0.5, 0.2191], ["Ga", 0.6667, 0.8333, 0.2191], ["Ga", 0.5, 0.0, 0.2191], ["Ga", 0.6667, 0.3333, 0.2191], ["Ga", 0.8333, 0.6667, 0.2191], ["Ga", 0.8333, 0.1667, 0.2191], ["N", 0.1667, 0.6667, 0.2326], ["N", 0.3333, 1.0, 0.2326], ["N", 0.1667, 0.1667, 0.2326], ["N", 0.3333, 0.5, 0.2326], ["N", 0.5, 0.8333, 0.2326], ["N", 0.5, 0.3333, 0.2326], ["N", 0.6667, 0.6667, 0.2326], ["N", 0.8333, 1.0, 0.2326], ["N", 0.6667, 0.1667, 0.2326], ["N", 0.8333, 0.5, 0.2326], ["N", 0.0, 0.8333, 0.2326], ["N", 1.0, 0.3333, 0.2326], ["H", 0.3333, 1.0, 0.2542], ["H", 0.1667, 0.1667, 0.2542], ["H", 0.3333, 0.5, 0.2542], ["H", 0.5, 0.8333, 0.2542], ["H", 0.6667, 0.6667, 0.2542], ["H", 0.6667, 0.1667, 0.2542], ["H", 0.8333, 0.5, 0.2542], ["H", 0.0, 0.8333, 0.2542], ["H", 1.0, 0.3333, 0.2542], ["Dy", 0.6505, 0.1588, 0.9359], ["O", 0.3814, 0.6791, 0.712], ["O", 0.2137, 0.2994, 0.7955], ["O", 0.7112, 0.8693, 0.6312], ["Dy", 0.9347, 0.0992, 0.7269], ["Dy", 0.752, 0.4311, 0.705], ["O", 0.3368, 0.5633, 0.8745], ["O", 0.9521, 0.8085, 0.8522], ["Ta", 0.9031, 0.6022, 0.7565], ["O", 0.3233, 0.6871, 0.6333], ["O", 0.8255, 0.1502, 0.9566], ["O", 0.265, 0.4005, 0.6911], ["O", 0.5557, 0.4326, 0.7172], ["O", 0.1898, 0.8439, 0.682], ["Dy", 0.9379, 0.3887, 0.8647], ["O", 0.6095, 0.772, 0.9099], ["O", 0.8045, 0.3036, 0.6747], ["O", 0.5531, 0.6815, 0.773], ["O", 0.0695, 0.3879, 0.8328], ["Dy", 0.6042, 0.3791, 0.871], ["O", 0.3372, 0.1459, 0.9595], ["O", 0.0036, 0.4871, 0.9613], ["O", 0.819, 0.6316, 0.7956], ["O", 0.6093, 0.0764, 0.8134], ["O", 0.9635, 0.5162, 0.7887], ["O", 0.4116, 0.5818, 0.8186], ["O", 0.7113, 0.9556, 0.7364], ["Dy", 0.6935, 0.0307, 0.6578], ["O", 0.5408, 0.0128, 0.6876], ["Dy", 0.4933, 0.8961, 0.7261], ["Dy", 0.806, 0.8316, 0.9356], ["O", 0.4845, 0.8727, 0.7746], ["O", 0.4961, 0.2225, 0.7844], ["O", 0.1861, 0.8847, 0.8871], ["Ta", 0.993, 0.7117, 0.8808], ["O", 0.9474, 0.7742, 0.9162], ["O", 0.6096, 0.7183, 0.6845], ["Dy", 0.1668, 0.528, 0.9298], ["O", 0.0863, 0.1204, 0.8372], ["O", 0.8108, 0.1478, 0.8595], ["O", 0.1874, 0.9797, 0.8112], ["O", 0.8244, 0.5263, 0.8882], ["O", 0.8274, 0.2112, 0.7806], ["Ta", 0.9709, 0.3322, 0.6568], ["Dy", 0.3946, 0.0004, 0.7935], ["Dy", 0.1865, 0.1964, 0.6745], ["O", 0.3848, 0.2907, 0.8566], ["O", 0.8267, 0.6, 0.6767], ["Dy", 0.7237, 0.6892, 0.6524], ["O", 0.6857, 0.342, 0.9576], ["O", 0.5278, 0.0325, 0.631], ["O", 0.9829, 0.5608, 0.7236], ["O", 0.9222, 0.7251, 0.6268], ["O", 0.2375, 0.5677, 0.7671], ["O", 0.7219, 0.3234, 0.8421], ["Dy", 0.8759, 0.9875, 0.856], ["O", 0.3959, 0.5642, 0.9298], ["Dy", 0.166, 0.5029, 0.72], ["Dy", 0.3739, 0.0236, 0.6654], ["Dy", 0.1621, 0.9529, 0.9323], ["O", 0.6106, 0.5926, 0.8601], ["Ta", 0.6152, 0.0898, 0.854], ["O", 0.5205, 0.5376, 0.6339], ["O", 0.3696, 0.7907, 0.9116], ["O", 0.3194, 0.6759, 0.9657], ["O", 0.0686, 0.6217, 0.9081], ["O", 0.2948, 0.7638, 0.8144], ["O", 0.5539, 0.9061, 0.8638], ["O", 0.1256, 0.7981, 0.9623], ["O", 0.6349, 0.8096, 0.9641], ["Dy", 0.0438, 0.3668, 0.7853], ["Dy", 0.0425, 0.7298, 0.8116], ["O", 0.0517, 0.0239, 0.7051], ["Dy", 0.721, 0.9882, 0.7842], ["Dy", 0.4334, 0.2329, 0.7407], ["Dy", 0.0288, 0.6569, 0.661], ["O", 0.0272, 0.3457, 0.9031], ["O", 0.954, 0.0419, 0.7772], ["Dy", 0.1626, 0.9293, 0.7241], ["O", 0.0969, 0.5033, 0.6757], ["O", 0.4051, 0.0223, 0.8489], ["Dy", 0.7187, 0.3153, 0.7946], ["O", 0.8856, 0.9904, 0.9021], ["O", 0.7404, 0.8741, 0.8206], ["Ta", 0.4699, 0.7732, 0.9405], ["O", 0.8399, 0.1892, 0.6279], ["O", 0.1326, 0.3194, 0.6341], ["O", 0.215, 0.1097, 0.7577], ["O", 0.8098, 0.6771, 0.7357], ["Dy", 0.6019, 0.6425, 0.7277], ["O", 0.9534, 0.1751, 0.6788], ["O", 0.7416, 0.4071, 0.7516], ["Dy", 0.6528, 0.6605, 0.8131], ["Dy", 0.3491, 0.3204, 0.9357], ["Ta", 0.5036, 0.5976, 0.8912], ["Dy", 0.0034, 0.1711, 0.9275], ["Dy", 0.3856, 0.594, 0.6677], ["O", 0.0718, 0.6421, 0.8526], ["Dy", 0.2371, 0.0704, 0.8588], ["O", 0.1771, 0.3316, 0.9584], ["O", 0.0551, 0.3081, 0.7409], ["O", 0.6078, 0.1862, 0.8916], ["Ta", 0.3827, 0.6841, 0.79], ["O", 0.526, 0.4506, 0.9079], ["O", 0.2, 0.1593, 0.9099], ["Dy", 0.3212, 0.7949, 0.8646], ["O", 0.2893, 0.1296, 0.6349], ["O", 0.3816, 0.0035, 0.743], ["O", 0.5065, 0.9642, 0.9584], ["O", 0.998, 0.9939, 0.9586], ["Dy", 0.2582, 0.383, 0.8399], ["O", 0.9754, 0.4798, 0.629], ["O", 0.7929, 0.6573, 0.9633], ["Dy", 0.8827, 0.559, 0.9378], ["O", 0.0746, 0.7808, 0.7642], ["O", 0.3314, 0.1373, 0.6976], ["Ta", 0.1297, 0.1053, 0.7924]]}, "definitions": "The barrier for holes is the channel's valence edge less the insulator's, and that for electrons is the insulator's conduction edge less the channel's. By our own rule, the glass's valence edge passes over one filled level for every 20 anions, which in oxides usually puts it 0.2 to 0.7 eV under the highest, and with nitrogen can put it further. Its conduction edge passes over up to as many empty levels that are spread over fewer than ten atoms.", "run_times": ["r²SCAN and HSE06 on the channel's crystal in our DFT code (4 atoms): 11 s on 16 vCPUs (Intel Xeon).", "melt, quench and vibrations of the glass with PET-MAD, 6 runs (97 atoms): 867 to 1,412 s each on 4 vCPUs (Intel Xeon).", "r²SCAN relaxation of the glass in our DFT code, 6 runs (97 atoms): 192 to 1,013 s each on 16 vCPUs (Intel Xeon).", "levels of the glass in our DFT code, once with HSE06 and twice with dielectric-dependent PBE0, 6 runs (97 atoms): 287 to 488 s each on 16 vCPUs (Intel Xeon).", "melt and quench of the insulator on the channel with PET-MAD, 10 runs (285 atoms): 912 to 1,509 s each on 16 vCPUs (AMD EPYC, Intel Xeon).", "r²SCAN relaxation of the stack in our DFT code, 10 runs (375 atoms): 426 to 1,205 s each on 16 vCPUs (Intel Xeon)."]}